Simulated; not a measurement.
{"formula": "Ti2BiSe", "space_group": "P2_1/c", "property": "relaxed structure and formation energy", "method": {"name": "r²SCAN", "program": "our DFT code", "known_error": "On compounds other than oxides and halides in our tests, it missed measured formation enthalpies by 0.06 eV per atom and volumes by 1.6% on average. Its competing phases and elements may have used any of our builds. Put on one zero, their energies agreed within 0.13 meV per atom in nine of ten, but about one magnetic run in fifty ended in another state."}, "notes": ["A learned potential took the relaxation's first steps, and DFT finished it. No distortion of lower symmetry was looked for, except any that an order of spins or orbitals brings, so the crystal may be unstable against one.", "The values with spin–orbit coupling rest on a further run, with no atom moved and the spins started along c. All the others leave it out. In our tests on six compounds, our DFT code and VASP differed by 0.01 eV per atom on average in the coupling's effect on the formation energy.", "The hull is built from a list of measured and predicted phases of these elements, in the same method. Most of those were relaxed by a learned potential and then loosely by DFT, which in a few left the potential's cell as it was.", "In our tests the cohesive energies of 22 transition metals missed by 0.4 eV per atom on average, and a compound carries its elements' errors in proportion.", "Without spin–orbit coupling, which lowers free atoms of Tl, Pb, Bi and Po, the cohesive energy is too high.", "A label such as Ti1 counts that element's sites, in the structure's order.", "Our list of phases has no other structure of this formula, so none was compared.", "r²SCAN can give a metal moments that are too large, or that the real one lacks, and can choose the wrong order."], "caution": "Some of these results are doubtful; see the notes after them.", "structure": {"cell": {"a": 7.625, "b": 6.703, "c": 6.45, "beta": 90.09}, "sites": [["Ti", "4e", 0.0981, 0.1876, 0.4989], ["Ti", "4e", 0.3252, 0.7051, 0.996], ["Bi", "4e", 0.3828, 0.0985, 0.7819], ["Se", "4e", 0.1135, 0.5782, 0.7126]], "relaxed_in": "r²SCAN", "before_relaxation": {"source": "a calculated one from the Alexandria database", "space_group": "P2_1/c", "cell": {"a": 7.612, "b": 6.729, "c": 6.417, "beta": 90.05}, "sites": [["Ti", "4e", 0.0935, 0.1882, 0.4999], ["Ti", "4e", 0.3232, 0.7032, 0.9953], ["Bi", "4e", 0.3834, 0.0999, 0.7849], ["Se", "4e", 0.1169, 0.5731, 0.71]]}}, "values": {"formation_energy_eV_per_atom": -0.717, "energy_above_hull_meV_per_atom": 42, "cohesive_energy_eV_per_atom": 4.26, "band_gap_eV": 0.0, "states_at_fermi_level_per_eV_per_atom": 0.25, "unenhanced_sommerfeld_coefficient_mJ_per_K2_per_mol_of_atoms": 0.59, "density_g_per_cm3": 7.73, "volume_Å3_per_atom": 20.61, "magnetic_order": "antiferromagnetic", "kind_of_order_is_decided_in_this_method": true, "net_moment_μB_per_formula_unit": 0.0, "formation_energy_with_spin_orbit_eV_per_atom": -0.704, "band_gap_with_spin_orbit_eV": 0.0, "states_at_fermi_level_with_spin_orbit_per_eV_per_atom": 0.26, "dimensions_of_bonding": 3, "is_polar": false, "nearest_neighbours_Å": {"Ti–Se": 2.57, "Ti–Bi": 2.78}, "neighbours": {"Ti1": "4 Se (2 at 2.57, 1 at 2.63 and 1 at 2.96 Å), 2 Bi at 2.90 and 2.96 Å and 5 Ti at 2.93 to 3.33 Å", "Ti2": "2 Se at 2.58 Å, 4 Bi at 2.78 to 3.01 Å and 4 Ti (1 at 3.15, 1 at 3.23 and 2 at 3.28 Å)", "Bi": "6 Ti at 2.78 to 3.01 Å", "Se": "6 Ti (5 at 2.57 to 2.63 and 1 at 2.96 Å)"}, "shortest_distances_of_other_pairs_Å": {"Bi–Bi": 3.58}, "lowest_mixture_of_other_formulas": [{"formula": "TiSe", "space_group": "P-6m2", "share_of_atoms": 0.5, "formation_energy_eV_per_atom": -1.281, "structure_is_by_analogy": true}, {"formula": "Ti8Bi9", "space_group": "P4/nmm", "share_of_atoms": 0.327, "formation_energy_eV_per_atom": -0.227, "structure_is_from": "the Materials Project"}, {"formula": "Ti5Bi4", "space_group": "I4/m", "share_of_atoms": 0.173, "formation_energy_eV_per_atom": -0.259, "structure_is_from": "Alexandria"}], "energy_above_that_mixture_meV_per_atom": 42}, "notes_on_the_results": {"notes": ["The states at the Fermi level are averaged over about 0.1 eV. Its bands overlap so little that this average may be what gives it most of them, so they and the Sommerfeld coefficient are only rough.", "Through its 4 Se, Ti1 shares edges with 5 Ti, and corners with 10 Ti (Ti–Se–Ti 75 to 144°). Through its 2 Se, Ti2 shares an edge with 1 Ti, and corners with 8 Ti (Ti–Se–Ti 75 to 144°). That count leaves out Bi.", "The formation energy is relative to ω-Ti (lower in r²SCAN than its usual form), rhombohedral Bi and trigonal Se.", "It has no gap, as the valence and conduction bands overlap, by at least 0.16 eV.", "With spin–orbit coupling it has no gap, as the valence and conduction bands overlap by at least 0.13 eV. Without it there is none, as they overlap by at least 0.16 eV. The two overlaps come from different k-points, so a change in them needn't all be the coupling's."]}, "run_times": {"relaxation_and_ground_state": ["The learned potential PET-MAD, first guess at the structure, which DFT may not use (16 atoms): 11 s on 4 vCPUs (AMD EPYC).", "Our DFT code, r²SCAN single point, 2 runs (16 atoms): 21 s (96 k-points, light settings) and 33 s (36 k-points, spin-polarised) on 4 vCPUs (Intel Xeon).", "Our DFT code, r²SCAN single point, 57 runs (spin-polarised): from 11 s to 4.8 min (both of those: 16 atoms, 96 k-points, light settings) on 16 vCPUs, summing to 68 min.", "Our DFT code, r²SCAN relaxation, 5 runs (spin-polarised): from 98 s (16 atoms, 120 k-points, 7 steps) to 7.6 min (16 atoms, 120 k-points, 12 steps) on 16 vCPUs (Intel Xeon), summing to 22 min.", "Our DFT code, r²SCAN single point with band energies, 3 runs (32 atoms, 128 k-points, spin-polarised): from 91 s (bands at 10 k-points) to 4.1 min (bands at 124 k-points) on 16 vCPUs (Intel Xeon), summing to 7.7 min.", "Our DFT code, r²SCAN single point with density of states (32 atoms, 36 k-points, 288-point k-mesh for the density of states, spin-polarised): 81 s on 16 vCPUs (Intel Xeon).", "Our DFT code, r²SCAN+SOC single point with density of states (32 atoms, 36 k-points, 288-point k-mesh for the density of states): 5.2 min on 16 vCPUs (AMD EPYC).", "Our DFT code, r²SCAN+SOC single point with band energies (32 atoms, 36 k-points, bands at 15 k-points): 4.4 min on 16 vCPUs (Intel Xeon).", "Together these used 29 vCPU-hours."]}}